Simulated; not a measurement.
{"series": "Knocking atoms off bare Al(111), then modified (added F: 6 in the cell, or 7.3 per nm²), along the normal", "what_changes": "the kicked atoms", "about": "These values are gathered from the members' own records, and the series may have further members that aren't given here. A pair of members is compared in the methods that have both. The methods disagree on it if two put it in opposite orders, each by more than any stated margin, and it's otherwise too close to tell if one is within that margin. Signs are counted likewise. A percentage is null where the mean size is within the margin. Agreement between methods doesn't show that they're right.", "quantities": [{"quantity": "the least kick that takes it off, in eV", "methods_and_checks": ["Molecular dynamics in r²SCAN in VASP, on few k-points, with each threshold found to within 3%. Where surfaces are compared, each has one site, chosen for its few bonds to the host, and beside a foreign atom if any is. It needn't be the easiest site. A group's atoms all get the same velocity, and the threshold for a recoil of just one of them could be quite different. A sample was searched again in other functionals. Three thresholds in r²SCAN were checked against electron-beam damage. A threshold's largest part is the energy to free an atom, which was checked by 24 elements' cohesive energies, without zero-point or spin–orbit terms. In r²SCAN those are a mean of 0.36 eV (6%) off, and the differences between elements 0.51 eV (25%), of which 94% have the right sign. The three thresholds meet the marks that were set beforehand, but those differences miss theirs, of 20%, so a comparison between elemental solids is rough."], "members": [{"member": "AlF from atom 53, with 3 bonds to F", "r²SCAN": 9.19}, {"member": "AlF from atom 56, with 8 bonds to Al", "r²SCAN": 5.22}, {"member": "F from atom 50, with 1 bond to Al", "r²SCAN": 8.17}]}, {"quantity": "the frozen removal energy, in eV", "methods_and_checks": ["In VASP, on few k-points. The energy to take the kicked atoms far away with every atom frozen, theirs and the slab's, as single points on the r²SCAN structure. The slab and the free atoms are each neutral, and each the lowest that a few starting spins led to. The other methods start from r²SCAN's electronic states, and only rVV10 has long-range dispersion. Nothing relaxes, so it's more than a desorption energy. It can't be measured."], "members": [{"member": "AlF from atom 53, with 3 bonds to F", "r²SCAN": 6.84, "r²SCAN+rVV10": 6.99, "PBEsol": 6.36, "RPBE": 5.43}, {"member": "AlF from atom 56, with 8 bonds to Al", "r²SCAN": 4.17, "r²SCAN+rVV10": 4.38, "PBEsol": 3.96, "RPBE": 3.09}, {"member": "F from atom 50, with 1 bond to Al", "r²SCAN": 7.01, "r²SCAN+rVV10": 7.02, "PBEsol": 7.24, "RPBE": 6.73}], "agreement": {"margin": 0.1, "all methods": {"on_each_member's_sign": {"agree": 3, "disagree": 0}, "on_each_pair's_order": {"agree": 2, "disagree": 0, "too_close_to_tell": 1}}, "r²SCAN+rVV10 against r²SCAN": {"on_each_member's_sign": {"agree": 3, "disagree": 0}, "on_each_pair's_order": {"agree": 2, "disagree": 0, "too_close_to_tell": 1}, "mean_difference": 0.123, "mean_absolute_difference_as_percent_of_the_mean_size": 2.1, "mean_absolute_difference_in_changes_between_members_as_percent_of_their_mean_size": 7.0}, "PBEsol against r²SCAN": {"on_each_member's_sign": {"agree": 3, "disagree": 0}, "on_each_pair's_order": {"agree": 3, "disagree": 0}, "mean_difference": -0.153, "mean_absolute_difference_as_percent_of_the_mean_size": 5.1, "mean_absolute_difference_in_changes_between_members_as_percent_of_their_mean_size": 25.0}, "RPBE against r²SCAN": {"on_each_member's_sign": {"agree": 3, "disagree": 0}, "on_each_pair's_order": {"agree": 3, "disagree": 0}, "mean_difference": -0.923, "mean_absolute_difference_as_percent_of_the_mean_size": 15.4, "mean_absolute_difference_in_changes_between_members_as_percent_of_their_mean_size": 39.8}}}]}